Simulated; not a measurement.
{"film": "amorphous In–Zn oxide (In:Zn = 1:1)", "defect": "one added H", "method": "Plane-wave PAW DFT in VASP 6.6.1, with the potentials In_d, Ga_d_GW, Zn, O and H, at 450 eV, in a periodic amorphous cell of about 72 metal atoms, made self-consistent at the one k-point (¼, ¼, ¼). Each run begins with a rough one in PBEsol, which in a charged cell gives a BRMIX warning, as it starts from neutral atoms. Every run is a single point at a structure that r²SCAN relaxed in our DFT code, in a cell that a learned potential had quenched. A defect's structure is a minimum from a search about one site. It needn't be the lowest there, nor its charge the stable one. The cell has one defect for about 100 O, and a uniform background cancels any charge. Its O are matched to the perfect film's by the least movement, which also names any vacant site, and a distance from the defect is from the nearest of that site and its H. r²SCAN and LAK are meta-GGAs, and HSE06 is a screened hybrid. A quadrupole coupling, as NMR sees it, is C_Q = eQV_zz/h, where V_zz is the largest principal value in size of the electric field gradient at the nucleus, with the atoms at rest and no spin. η is that tensor's asymmetry, from 0 to 1, and near 1 the sign of C_Q means little. Q is 2.85783 for ²H, −25.58 for ¹⁷O, 772 for ¹¹⁵In, 107 for ⁷¹Ga and 122 for ⁶⁷Zn, in mb (Pyykkö, Mol. Phys. 116, 1328, 2018), the last good to 8%. The cores are frozen, so their polarisation is left out. The atoms described are any H, any hydroxyl's O, the nearest metal to any H on metal and, where electrons are trapped, the nearby metal or pair of metals whose spheres gain most s electrons in r²SCAN. Beside an H, those must also match the metals that hold the electrons in our DFT code. If that leaves no O or no metal, the most changed one is added, which is that within 4 Å whose 1s level the defect moves most, up or down. In, Ga and Zn count as bonded to O within 2.65, 2.35 and 2.5 Å, and to H within 2.45, 2.2 and 2.25, and H to O within 1.3.", "film's_making": "The film is modelled by 7 cubic, periodic and stoichiometric cells of 162 atoms, with no surface and no hydrogen of their own. A learned potential cooled each from a melt, at 10 K/ps from 1,900 to 700 K, at no pressure. 5 more of this film's cells were dropped for beginning to crystallise. r²SCAN relaxed the cells to zero pressure, though a cube keeps a shear stress of about 1 GPa, and aged them: it put a vacancy (neutral, and +2) or a proton at each O, or a hydride beside each metal atom, relaxed, undid that and relaxed again, and kept any form that was over 0.04 eV lower with no O–O or metal–metal bond. A wider search can still find lower ones. A sputtered or ALD film isn't made so, and its structure may differ.", "known_errors": "Against PySCF's r²SCAN with all electrons in 11 small molecules, the gradients at In, Ga and Zn were on average 10 to 12% too small with the usual potentials, and 2 to 4% with semicore ones, which free the next s and p shells. With either they were about 4% too small at O, and 3% too large at H. In four cells of amorphous InGaZnO₄, semicore potentials raised In's by 10%, Ga's by 9% and Zn's by 4%. No value here is corrected for that. In five defects' cells with the usual potentials, a cutoff of 600 eV or four k-points moved an element's in r²SCAN by under 1% on average. No larger cell was tried, and no second code has repeated a film.", "lab_check": "Against seven measured couplings of Zn, Ga and O in crystalline oxides and hydroxides, r²SCAN's median miss was 20%, which misses our bar of 15%, LAK's 20% and HSE06's 18%. r²SCAN's were 20 to 26% too small at three Ga, 43% at the one Zn, and up to 17% too large at three O. With semicore potentials, which we tried afterwards, its median miss was 18%. We found none at In or H, or in a film.", "series": "Quadrupole couplings: added H atoms in amorphous In–Zn oxide (In:Zn = 1:1)", "cell": {"name": "cell 4, site 161", "atoms_with_no_defect": "In36 Zn36 O90", "side_Å": 12.76, "film's_density_g/cm³": 6.32}, "charge": "−1", "hydrogen_is": "a hydroxyl", "atoms_within_4_Å_of_the_defect_or_described_below,_by_their_numbers_in_this_cell,_xyz_in_Å": "H 162: 0.00 0.00 0.00; O 158: 0.96 -0.17 0.03; O 104: -1.95 0.69 0.20; Zn 64: 1.60 -2.12 -0.12; In 16: -1.37 2.00 -1.29; In 10: 1.79 0.13 2.15; Zn 54: -2.57 -1.14 -0.01; O 160: 0.60 2.30 -1.73; In 30: 2.42 1.38 -1.00; O 161: 0.05 -2.99 -0.86; O 101: 0.32 1.59 2.68; O 102: 2.49 1.93 1.00; In 34: -1.84 1.82 2.09; O 151: -1.29 0.51 -3.05; O 95: -0.89 3.21 0.74; O 96: -2.07 -2.48 1.23; Zn 68: 0.59 1.03 -3.30; O 72: 2.85 -1.56 1.32; In 21: -1.17 -1.61 -3.05; O 78: 2.32 0.39 -2.85; O 136: -2.84 -1.85 -1.81; Zn 53: -0.66 -3.77 0.76; O 115: 0.92 -1.01 3.70", "about_this_form": ["A wider search in r²SCAN has since found a lower form at this site and charge.", "In r²SCAN this form's highest filled level lies over the conduction edge or within 0.3 eV of it, so in a larger cell the band may take its electrons.", "Its H is bonded as at charge +1, and metals nearby trap the two further electrons. Except in Ga-rich films with no In, such forms nearly always lie over their site's form at +1 in HSE06, even with the Fermi level at the conduction edge.", "The film doesn't go back once this defect is undone, so its changes include a lasting rearrangement."], "nuclei": [{"nucleus": "²H of atom 162", "is": "a hydroxyl's H", "neighbours_(and_how_many_O_each_metal_has)": "nearest O at 0.970 and 2.08 Å; its O has Zn at 2.06 Å (4 O), In at 2.30 Å (6 O), In at 2.37 Å (6 O)", "C_Q_MHz": {"r²SCAN": 0.283, "LAK": 0.283, "HSE06": 0.285}, "η": {"r²SCAN": 0.02, "LAK": 0.02, "HSE06": 0.02}}, {"nucleus": "¹⁷O of atom 158", "is": "a hydroxyl's O", "neighbours_(and_how_many_O_each_metal_has)": "Zn at 2.06 Å (4 O), In at 2.30 Å (6 O), In at 2.37 Å (6 O); H at 0.970 Å", "from_the_defect_Å": 0.97, "in_the_perfect_film": "Zn at 2.09 Å (4 O), In at 2.21 Å (5 O), In at 2.33 Å (6 O), In at 2.34 Å (6 O)", "moved_from_there_Å": 0.89, "in_the_perfect_film_in_r²SCAN": {"C_Q_MHz": 3.46, "η": 0.29}, "C_Q_MHz": {"r²SCAN": -6.55, "LAK": -6.77, "HSE06": -6.6}, "η": {"r²SCAN": 0.17, "LAK": 0.17, "HSE06": 0.17}}, {"nucleus": "¹¹⁵In of atom 21", "is": "a metal with a share of the trapped electrons", "neighbours": "O at 2.09, 2.12 and 2.34 Å; nearest metal Zn at 2.95 Å", "from_the_defect_Å": 3.65, "in_the_perfect_film": "O at 2.06, 2.09, 2.13, 2.21 and 2.21 Å; nearest metal Zn at 2.93 Å", "moved_from_there_Å": 1.09, "s_electrons_gained_in_r²SCAN": 0.21, "in_the_perfect_film_in_r²SCAN": {"C_Q_MHz": 201, "η": 0.84}, "C_Q_MHz": {"r²SCAN": -331, "LAK": -352, "HSE06": -357}, "η": {"r²SCAN": 0.99, "LAK": 0.92, "HSE06": 0.96}}], "other_atoms_within_4_Å": {"columns": "the atom (and its neighbours), its distance from the defect in Å, C_Q in MHz in the perfect film in r²SCAN, the same here in r²SCAN, LAK and HSE06, and η here in r²SCAN", "rows": ["O 104 (In3Zn) 2.08 1.93 1.90 1.72 1.99 0.51", "Zn 64 (4 O) 2.66 -23.1 26.1 26.7 26.8 0.91", "In 16 (5 O, was 6 O) 2.75 -350 -328 -326 -347 0.87", "In 10 (6 O, was 5 O) 2.80 359 230 229 242 0.30", "Zn 54 (4 O) 2.81 27.0 27.3 27.8 27.7 0.42", "O 160 (In2Zn2) 2.94 1.60 -3.11 -2.88 -3.37 0.73", "In 30 (6 O) 2.96 197 -261 -260 -277 0.52", "O 161 (Zn3, was InZn3) 3.11 2.73 3.37 3.21 3.46 0.78", "O 101 (In4) 3.14 1.13 -0.95 -0.85 -1.03 0.46", "O 102 (In4) 3.31 1.41 1.84 1.75 1.92 0.28", "In 34 (6 O) 3.33 257 254 250 268 0.75", "O 151 (In2Zn2) 3.35 -2.98 1.83 1.67 1.87 0.84", "O 95 (In4) 3.42 -1.62 1.44 1.40 1.50 0.86", "O 96 (Zn4) 3.46 -2.55 -2.06 -1.94 -2.13 0.58", "Zn 68 (4 O) 3.50 18.0 21.8 22.1 22.5 0.96", "O 72 (In3Zn) 3.51 3.34 2.34 2.12 2.52 0.44", "O 78 (InZn2, was InZn3) 3.70 3.62 3.58 3.28 3.78 0.05", "O 136 (InZn3) 3.84 -2.75 -1.71 -1.55 -1.80 0.62", "Zn 53 (4 O) 3.90 23.1 23.9 24.4 24.3 0.60", "O 115 (InZn2) 3.95 4.20 3.35 3.11 3.53 0.71"]}, "run_times": ["r²SCAN ground state, with core levels and field gradients, in VASP, 2 runs (162 to 163 atoms): 439 to 510 s each on 16 vCPUs (Intel Xeon).", "LAK ground state, with core levels and field gradients, in VASP (163 atoms): 1,181 s on 16 vCPUs (Intel Xeon).", "HSE06 ground state, with core levels and field gradients, in VASP (163 atoms): 3,283 s on 16 vCPUs (AMD EPYC)."]}